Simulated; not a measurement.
{"series": "recombinative desorption, as the cover of the other sites changes (reaction: Br* + H* → HBr(g); crystal: Ge; face: (001)-2×1; at the two atoms of one dimer (Ge–Br and Ge–H))", "what_changes": "the cover of the other sites", "about": "These values are gathered from the members' own records, and the series may have further members that aren't given here. A pair of members is compared in the methods that have both. The methods disagree on it if two put it in opposite orders, each by more than any stated margin, and it's otherwise too close to tell if one is within that margin. Signs are counted likewise. A percentage is null where the mean size is within the margin. Agreement between methods doesn't show that they're right.", "quantities": [{"quantity": "the barrier from the lowest earlier minimum on the surface to the saddle, in eV", "methods_and_checks": [{"for": ["Cl", "H"], "about": "Plane-wave PAW DFT on slabs in the DFT code, with no zero-point terms. A learned potential proposed the structures, r²SCAN+rVV10 converged them, and any other method is a single point on those. This sort of step missed our check against measurements. Against 6 measured barriers to the desorption of H₂ from Si, Ge and diamond, and of HCl and HBr from Ge, with zero-point terms added and the lowest of our mechanisms for each, r²SCAN+rVV10 was off by 0.33 eV on average (15% of their mean size), and too high in 4. On the same structures the error was 0.34 eV (15%) in HSE06-D3(BJ), 0.43 eV (19%) in rev-vdW-DF2, 0.49 eV (21%) in RPBE. Of 8 differences over 0.3 eV between those cases, r²SCAN+rVV10 had the right sign in 8, and was off by 0.63 eV (39%) on average. Most of the references rest on desorption peaks with an assumed prefactor, and are uncertain by about 15%. The largest misses, on diamond, are each for one mechanism. RPBE has no dispersion term, so can put a state that dispersion binds, as it does a large adsorbed molecule, far too high. The methods' agreement is therefore also counted without it. A value “on a cluster” is a hybrid's on the slab, corrected to the named method on a cluster that is cut from it, and so isn't independent of that hybrid's."}, {"for": ["none"], "about": "Plane-wave PAW DFT on slabs in the DFT code, with no zero-point terms. A learned potential proposed the structures, r²SCAN+rVV10 converged them, and any other method is a single point on those. This sort of step missed our check against measurements. Against 6 measured barriers to the desorption of H₂ from Si, Ge and diamond, and of HCl and HBr from Ge, with zero-point terms added and the lowest of our mechanisms for each, r²SCAN+rVV10 was off by 0.33 eV on average (15% of their mean size), and too high in 4. On the same structures the error was 0.34 eV (15%) in HSE06-D3(BJ), 0.43 eV (19%) in rev-vdW-DF2, 0.49 eV (21%) in RPBE. Of 8 differences over 0.3 eV between those cases, r²SCAN+rVV10 had the right sign in 8, and was off by 0.63 eV (39%) on average. Most of the references rest on desorption peaks with an assumed prefactor, and are uncertain by about 15%. The largest misses, on diamond, are each for one mechanism. RPBE has no dispersion term, so can put a state that dispersion binds, as it does a large adsorbed molecule, far too high. The methods' agreement is therefore also counted without it."}], "members": [{"member": "Cl", "r²SCAN+rVV10": 1.6, "HSE06-D3(BJ)": 1.57, "rev-vdW-DF2": 1.26, "RPBE": 1.29, "ωB97M-V on a cluster": 1.74}, {"member": "H", "note": "Its own record lists a doubt. Its saddle is very loose, or another motion's.", "r²SCAN+rVV10": 1.98, "HSE06-D3(BJ)": 1.94, "rev-vdW-DF2": 1.6, "RPBE": 1.59, "ωB97M-V on a cluster": 1.96}, {"member": "none", "note": "The path rises with no saddle."}], "agreement": {"margin": 0.03, "all methods but RPBE and ωB97M-V on a cluster": {"on_each_member's_sign": {"agree": 2, "disagree": 0}, "on_each_pair's_order": {"agree": 1, "disagree": 0}}, "all methods": {"on_each_member's_sign": {"agree": 2, "disagree": 0}, "on_each_pair's_order": {"agree": 1, "disagree": 0}}, "HSE06-D3(BJ) against r²SCAN+rVV10": {"on_each_member's_sign": {"agree": 2, "disagree": 0}, "on_each_pair's_order": {"agree": 1, "disagree": 0}, "mean_difference": -0.035, "mean_absolute_difference_as_percent_of_the_mean_size": 2.0, "mean_absolute_difference_in_changes_between_members_as_percent_of_their_mean_size": 2.6}, "rev-vdW-DF2 against r²SCAN+rVV10": {"on_each_member's_sign": {"agree": 2, "disagree": 0}, "on_each_pair's_order": {"agree": 1, "disagree": 0}, "mean_difference": -0.36, "mean_absolute_difference_as_percent_of_the_mean_size": 20.1, "mean_absolute_difference_in_changes_between_members_as_percent_of_their_mean_size": 10.5}, "RPBE against r²SCAN+rVV10": {"on_each_member's_sign": {"agree": 2, "disagree": 0}, "on_each_pair's_order": {"agree": 1, "disagree": 0}, "mean_difference": -0.35, "mean_absolute_difference_as_percent_of_the_mean_size": 19.6, "mean_absolute_difference_in_changes_between_members_as_percent_of_their_mean_size": 21.1}, "ωB97M-V on a cluster against r²SCAN+rVV10": {"on_each_member's_sign": {"agree": 2, "disagree": 0}, "on_each_pair's_order": {"agree": 1, "disagree": 0}, "mean_difference": 0.06, "mean_absolute_difference_as_percent_of_the_mean_size": 4.5, "mean_absolute_difference_in_changes_between_members_as_percent_of_their_mean_size": 42.1}}}, {"quantity": "the largest rise on the whole way from the reactants to the products, any desorption included, in eV", "methods_and_checks": [{"for": ["Cl", "H"], "about": "Plane-wave PAW DFT on slabs in the DFT code, with no zero-point terms. A learned potential proposed the structures, r²SCAN+rVV10 converged them, and any other method is a single point on those. This sort of step missed our check against measurements. Against 6 measured barriers to the desorption of H₂ from Si, Ge and diamond, and of HCl and HBr from Ge, with zero-point terms added and the lowest of our mechanisms for each, r²SCAN+rVV10 was off by 0.33 eV on average (15% of their mean size), and too high in 4. On the same structures the error was 0.34 eV (15%) in HSE06-D3(BJ), 0.43 eV (19%) in rev-vdW-DF2, 0.49 eV (21%) in RPBE. Of 8 differences over 0.3 eV between those cases, r²SCAN+rVV10 had the right sign in 8, and was off by 0.63 eV (39%) on average. Most of the references rest on desorption peaks with an assumed prefactor, and are uncertain by about 15%. The largest misses, on diamond, are each for one mechanism. RPBE has no dispersion term, so can put a state that dispersion binds, as it does a large adsorbed molecule, far too high. The methods' agreement is therefore also counted without it. A value “on a cluster” is a hybrid's on the slab, corrected to the named method on a cluster that is cut from it, and so isn't independent of that hybrid's."}, {"for": ["none"], "about": "Plane-wave PAW DFT on slabs in the DFT code, with no zero-point terms. A learned potential proposed the structures, r²SCAN+rVV10 converged them, and any other method is a single point on those. This sort of step missed our check against measurements. Against 6 measured barriers to the desorption of H₂ from Si, Ge and diamond, and of HCl and HBr from Ge, with zero-point terms added and the lowest of our mechanisms for each, r²SCAN+rVV10 was off by 0.33 eV on average (15% of their mean size), and too high in 4. On the same structures the error was 0.34 eV (15%) in HSE06-D3(BJ), 0.43 eV (19%) in rev-vdW-DF2, 0.49 eV (21%) in RPBE. Of 8 differences over 0.3 eV between those cases, r²SCAN+rVV10 had the right sign in 8, and was off by 0.63 eV (39%) on average. Most of the references rest on desorption peaks with an assumed prefactor, and are uncertain by about 15%. The largest misses, on diamond, are each for one mechanism. RPBE has no dispersion term, so can put a state that dispersion binds, as it does a large adsorbed molecule, far too high. The methods' agreement is therefore also counted without it."}], "members": [{"member": "Cl", "r²SCAN+rVV10": 2.16, "HSE06-D3(BJ)": 2.16, "rev-vdW-DF2": 1.71, "RPBE": 1.32, "ωB97M-V on a cluster": 2.19}, {"member": "H", "note": "Its own record lists a doubt.", "r²SCAN+rVV10": 2.3, "HSE06-D3(BJ)": 2.31, "rev-vdW-DF2": 1.89, "RPBE": 1.61, "ωB97M-V on a cluster": 2.35}, {"member": "none", "note": "No saddle was found.", "r²SCAN+rVV10": 2.11, "HSE06-D3(BJ)": 2.1, "rev-vdW-DF2": 1.74, "RPBE": 1.44}], "agreement": {"margin": 0.03, "all methods but RPBE and ωB97M-V on a cluster": {"on_each_member's_sign": {"agree": 3, "disagree": 0}, "on_each_pair's_order": {"agree": 2, "disagree": 0, "too_close_to_tell": 1}}, "all methods": {"on_each_member's_sign": {"agree": 3, "disagree": 0}, "on_each_pair's_order": {"agree": 2, "disagree": 1}}, "HSE06-D3(BJ) against r²SCAN+rVV10": {"on_each_member's_sign": {"agree": 3, "disagree": 0}, "on_each_pair's_order": {"agree": 3, "disagree": 0}, "mean_difference": 0.0, "mean_absolute_difference_as_percent_of_the_mean_size": 0.3, "mean_absolute_difference_in_changes_between_members_as_percent_of_their_mean_size": 10.5}, "rev-vdW-DF2 against r²SCAN+rVV10": {"on_each_member's_sign": {"agree": 3, "disagree": 0}, "on_each_pair's_order": {"agree": 2, "disagree": 0, "too_close_to_tell": 1}, "mean_difference": -0.41, "mean_absolute_difference_as_percent_of_the_mean_size": 18.7, "mean_absolute_difference_in_changes_between_members_as_percent_of_their_mean_size": 42.1}, "RPBE against r²SCAN+rVV10": {"on_each_member's_sign": {"agree": 3, "disagree": 0}, "on_each_pair's_order": {"agree": 2, "disagree": 1}, "mean_difference": -0.733, "mean_absolute_difference_as_percent_of_the_mean_size": 33.5, "mean_absolute_difference_in_changes_between_members_as_percent_of_their_mean_size": 89.5}, "ωB97M-V on a cluster against r²SCAN+rVV10": {"on_each_member's_sign": {"agree": 2, "disagree": 0}, "on_each_pair's_order": {"agree": 1, "disagree": 0}, "mean_difference": 0.04, "mean_absolute_difference_as_percent_of_the_mean_size": 1.8, "mean_absolute_difference_in_changes_between_members_as_percent_of_their_mean_size": 14.3}}}, {"quantity": "the reaction energy, in eV", "methods_and_checks": [{"for": ["Cl", "H"], "about": "Plane-wave PAW DFT on slabs in the DFT code, with no zero-point terms. A learned potential proposed the structures, r²SCAN+rVV10 converged them, and any other method is a single point on those. This sort of step missed our check against measurements. Against 6 measured barriers to the desorption of H₂ from Si, Ge and diamond, and of HCl and HBr from Ge, with zero-point terms added and the lowest of our mechanisms for each, r²SCAN+rVV10 was off by 0.33 eV on average (15% of their mean size), and too high in 4. On the same structures the error was 0.34 eV (15%) in HSE06-D3(BJ), 0.43 eV (19%) in rev-vdW-DF2, 0.49 eV (21%) in RPBE. Of 8 differences over 0.3 eV between those cases, r²SCAN+rVV10 had the right sign in 8, and was off by 0.63 eV (39%) on average. Most of the references rest on desorption peaks with an assumed prefactor, and are uncertain by about 15%. The largest misses, on diamond, are each for one mechanism. RPBE has no dispersion term, so can put a state that dispersion binds, as it does a large adsorbed molecule, far too high. The methods' agreement is therefore also counted without it. A value “on a cluster” is a hybrid's on the slab, corrected to the named method on a cluster that is cut from it, and so isn't independent of that hybrid's."}, {"for": ["none"], "about": "Plane-wave PAW DFT on slabs in the DFT code, with no zero-point terms. A learned potential proposed the structures, r²SCAN+rVV10 converged them, and any other method is a single point on those. This sort of step missed our check against measurements. Against 6 measured barriers to the desorption of H₂ from Si, Ge and diamond, and of HCl and HBr from Ge, with zero-point terms added and the lowest of our mechanisms for each, r²SCAN+rVV10 was off by 0.33 eV on average (15% of their mean size), and too high in 4. On the same structures the error was 0.34 eV (15%) in HSE06-D3(BJ), 0.43 eV (19%) in rev-vdW-DF2, 0.49 eV (21%) in RPBE. Of 8 differences over 0.3 eV between those cases, r²SCAN+rVV10 had the right sign in 8, and was off by 0.63 eV (39%) on average. Most of the references rest on desorption peaks with an assumed prefactor, and are uncertain by about 15%. The largest misses, on diamond, are each for one mechanism. RPBE has no dispersion term, so can put a state that dispersion binds, as it does a large adsorbed molecule, far too high. The methods' agreement is therefore also counted without it."}], "members": [{"member": "Cl", "r²SCAN+rVV10": 2.16, "HSE06-D3(BJ)": 2.16, "rev-vdW-DF2": 1.71, "RPBE": 1.32, "ωB97M-V on a cluster": 2.19}, {"member": "H", "note": "Its own record lists a doubt.", "r²SCAN+rVV10": 2.3, "HSE06-D3(BJ)": 2.31, "rev-vdW-DF2": 1.89, "RPBE": 1.59, "ωB97M-V on a cluster": 2.35}, {"member": "none", "r²SCAN+rVV10": 2.11, "HSE06-D3(BJ)": 2.1, "rev-vdW-DF2": 1.74, "RPBE": 1.44}], "agreement": {"margin": 0.03, "all methods but RPBE and ωB97M-V on a cluster": {"on_each_member's_sign": {"agree": 3, "disagree": 0}, "on_each_pair's_order": {"agree": 2, "disagree": 0, "too_close_to_tell": 1}}, "all methods": {"on_each_member's_sign": {"agree": 3, "disagree": 0}, "on_each_pair's_order": {"agree": 2, "disagree": 1}}, "HSE06-D3(BJ) against r²SCAN+rVV10": {"on_each_member's_sign": {"agree": 3, "disagree": 0}, "on_each_pair's_order": {"agree": 3, "disagree": 0}, "mean_difference": 0.0, "mean_absolute_difference_as_percent_of_the_mean_size": 0.3, "mean_absolute_difference_in_changes_between_members_as_percent_of_their_mean_size": 10.5}, "rev-vdW-DF2 against r²SCAN+rVV10": {"on_each_member's_sign": {"agree": 3, "disagree": 0}, "on_each_pair's_order": {"agree": 2, "disagree": 0, "too_close_to_tell": 1}, "mean_difference": -0.41, "mean_absolute_difference_as_percent_of_the_mean_size": 18.7, "mean_absolute_difference_in_changes_between_members_as_percent_of_their_mean_size": 42.1}, "RPBE against r²SCAN+rVV10": {"on_each_member's_sign": {"agree": 3, "disagree": 0}, "on_each_pair's_order": {"agree": 2, "disagree": 1}, "mean_difference": -0.74, "mean_absolute_difference_as_percent_of_the_mean_size": 33.8, "mean_absolute_difference_in_changes_between_members_as_percent_of_their_mean_size": 89.5}, "ωB97M-V on a cluster against r²SCAN+rVV10": {"on_each_member's_sign": {"agree": 2, "disagree": 0}, "on_each_pair's_order": {"agree": 1, "disagree": 0}, "mean_difference": 0.04, "mean_absolute_difference_as_percent_of_the_mean_size": 1.8, "mean_absolute_difference_in_changes_between_members_as_percent_of_their_mean_size": 14.3}}}]}